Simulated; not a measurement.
{"formula": "Sr2MgMoO6", "space_group": "I4/m", "property": "point defect", "of": {"defect": "Li on Sr's site"}, "method": {"name": "HSE06 supercell at one k-point, with the atoms held where r²SCAN left them after a search in PBEsol, and corrected for its size", "program": "VASP 6.6.1, with our DFT code for the band gap and the permittivities, and pydefect 0.10.1 for the correction", "known_error": "Only two deep acceptors' levels were checked, which were 0.06 and 0.13 eV deeper than measured."}, "notes": ["Charges from +3 to −1 were calculated, in a supercell of 60 atoms whose images lie 9.6 Å apart. There, at one mean-value k-point, away from Γ, VASP relaxed 16 defect structures with PBEsol, and then, with r²SCAN, the best at each charge that the defect held. A relaxation stops, often at its first step in the second functional, once it is predicted to gain under 4 meV more in the first or 8 meV in the second, and that gain is counted. One that runs out of steps may have up to 50 meV left. The size correction (after Kumagai and Oba) uses a static permittivity of 21 to 25 by axis.", "Only the nearest neighbours are listed, so longer bonds may be left out.", "In such a compound of Mo, HSE06's gap may be too wide as well as too narrow, and the levels' depths err with it.", "The remaining notes are on the crystal's structure and ground state.", "A measured crystal that otherwise matches it is reported with a distortion to a lower symmetry, which the calculated one lacks.", "The gap in r²SCAN is typically 20 to 30% too narrow, by our tests."], "caution": "Some of these results are doubtful; see the notes after them.", "values": {"host_band_gap_eV": 3.54, "stable_charges": null, "transition_levels": [{"charges": "+2/-1", "above_valence_band_eV": null, "below_conduction_band_eV": null}]}, "structure": {"cell": {"a": 5.559, "c": 7.96}, "sites": [["Sr", "4d", 0, 0.5, 0.25], ["Mg", "2a", 0, 0, 0], ["Mo", "2b", 0, 0, 0.5], ["O", "4e", 0, 0, 0.259], ["O", "8h", 0.2239, 0.2946, 0]], "relaxed_in": "r²SCAN", "starting_structure": "a calculated one from the Materials Project"}, "ground_state": {"method": "r²SCAN", "program": "our DFT code", "energy_above_hull_meV_per_atom": 0, "magnetic_order": "none"}, "notes_on_the_results": {"notes": ["VASP then ran HSE06 on four of the defect's structures and on the perfect cell, with the atoms held. Those are the states that were stable in r²SCAN or might become so, and the hybrid hasn't tested any other charge. The valence-band top is the perfect cell's highest level, moved by r²SCAN's step from its k-point to the true top, and the gap of 3.5 eV is HSE06's by our DFT code.", "The study in r²SCAN has these doubts. The closed shell at a charge of +1 came out unstable beside a stable open one, from whose structure it wasn't started. So a lower form or spin of it may have been missed, and its energy and levels aren't settled. The hybrid ran only on its structures, so a level beside a charge of +1 isn't settled here either.", "As the Fermi level rises through the gap, the defect's charge seems to go from +2 to −1. (+2/−1) isn't settled, and came out 1.07 eV above the valence-band top and 2.48 eV below the conduction-band bottom. It takes more than one electron at once (negative U), and there the charge +1 lies 0.05 eV higher and 0 lies 0.34 eV higher.", "Counting from the valence-band top, the study from r²SCAN's energies, in the same gap, has (+2/−1) at 0.95 eV. Not all of that study's levels are settled.", "At a charge of −1, it has 6 O at 1.97 to 2.89 Å, where Sr had 12 O at 2.61 to 3.00 Å (of which 6 O are now 3.07 to 3.62 Å away), and lies 0.8 Å off the site. At a charge of +2, with one unpaired electron and 88% of the atoms' spin on two O, it has 6 O at 2.00 to 2.93 Å, where Sr had 12 O at 2.61 to 3.00 Å (of which 6 O are now 3.05 to 3.63 Å away), and lies 0.7 Å off the site, and one O atom has moved 1.5 Å towards the defect's site, and two O have formed a bond of 1.37 Å.", "At a charge of +2, HSE06 leaves a force of 2.4 eV/Å, net of any in the perfect cell, on an atom, so that state might gain up to some tenths of an eV by relaxing."]}, "run_times": {"this_property": ["Our DFT code, r²SCAN single point (10 atoms, 4×4×4 k-mesh): 7 s on 4 vCPUs (AMD EPYC).", "Our DFT code, HSE06 single point with band energies (10 atoms, 4×4×4 k-mesh, bands at 3 k-points): 27 s on 16 vCPUs (AMD EPYC).", "Our DFT code, r²SCAN single point with band energies (10 atoms, 6×6×6 k-mesh, bands at 4 k-points): 8 s on 4 vCPUs (AMD EPYC).", "Our DFT code, r²SCAN DFPT Γ-point phonons, permittivity and Born charges with their ground state (10 atoms, 5×5×5 k-mesh, further k-points of its own for the field's response): 13 s on 16 vCPUs (AMD EPYC).", "pydefect, finite-size charge corrections, 30 runs: 1 to 5 s each on 4 vCPUs, summing to 78 s.", "Its runs, timed or not, include those on the perfect crystal, and the semilocal search for the defect's structures."]}}